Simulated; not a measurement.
{"formula": "Ca2CuAu6", "space_group": "P-3m1", "property": "electric field gradients and quadrupole couplings", "method": {"name": "r²SCAN", "program": "dft", "known_error": "These runs use's own PAW data, which differ from the ground state's."}, "notes": ["The gradients are for atoms at rest. Vzz is the tensor's principal value of largest size. A coupling is the size of eQVzz/h, for the isotope's tabulated quadrupole moment Q (Stone, IAEA, INDC(NDS)-0833, 2021).", "Spin–orbit coupling is left out, which can move the gradients at and beside Au. In our tests it moved some heavy elements' by next to nothing, and Bi's in Bi₂Se₃ by over half."], "caution": "Some of these results are doubtful; see the notes after them.", "structure": {"cell": {"a": 5.771, "c": 6.185}, "sites": [["Ca", "2d", "1/3", "2/3", 0.1395], ["Cu", "1a", 0, 0, 0], ["Au", "6i", 0.172, 0.828, 0.6886]], "relaxed_in": "r²SCAN", "starting_structure": "a calculated one from the Alexandria database"}, "values": {"sites": {"Ca": {"Vzz_1e21_V_per_m2": 0.58, "asymmetry": 0.0, "isotope": "43Ca", "quadrupole_coupling_size_MHz": 0.576, "highest_NQR_line_MHz": 0.123}, "Cu": {"Vzz_1e21_V_per_m2": -3.08, "asymmetry": 0.0, "isotope": "63Cu", "quadrupole_coupling_size_MHz": 16.4, "highest_NQR_line_MHz": 8.2}, "Au": {"Vzz_1e21_V_per_m2": -18.2, "asymmetry": 0.39, "Vzz_axis": "at 44° to its shortest bond (to Cu)", "isotope": "197Au", "quadrupole_coupling_size_MHz": 241, "highest_NQR_line_MHz": 123}}}, "ground_state": {"method": "r²SCAN", "program": "dft", "energy_above_hull_meV_per_atom": 30, "magnetic_order": "none"}, "notes_on_the_results": {"notes": ["By Löwdin's projections in the DFT code, Au's d orbitals hold 9.73 electrons, and dxy + dx²−y² − (dxz + dyz)/2 − dz² is +0.02, with z along the axis of Vzz. These counts move charge from anions to cations, so they compare only between sites with like neighbours, and to about 0.03 electron. A positive imbalance makes Vzz more positive, but uneven p orbitals, which aren't counted, often outweigh it.", "The gradient at Au is less sure than the known error says. Those of linear gold(I) were 11 to 38% too small, and those of square-planar gold(III) up to 1.9 mm/s off, most of all where the measured one is near zero.", "At Ca and Cu, a coarser mesh of k-points may change the gradient by up to a quarter, or by 0.04 × 10²¹ V/m² where it is small."]}, "run_times": {"this_property": ["r²SCAN single point with electric field gradients (9 atoms, 2,548 k-points): 2.7 min on 4 vCPUs (Intel Xeon).", "r²SCAN single point with electric field gradients on a coarser k-mesh as a check (9 atoms, 1,152 k-points): 42 s on 4 vCPUs (Intel Xeon).", "r²SCAN single point (9 atoms, 600 k-points): 32 s on 4 vCPUs (AMD EPYC).", "Together these used 16 vCPU-minutes."]}}